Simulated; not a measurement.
{"formula": "BaPbO3", "space_group": "Pm-3m", "property": "plasma frequency and Fermi velocity", "method": {"name": "r²SCAN", "program": "The DFT code and BoltzTraP2 26.3.1", "known_error": "In our tests on 28 metals, its plasma frequencies missed the measured ones by 13% in the median and were mostly too high, most of all in the magnets Fe and FeSn, at 1.7 and 2.6 times the measured."}, "notes": ["BoltzTraP2 interpolated the bands from 110 irreducible k-points. The sums over the Fermi surface are at 300 K, without spin–orbit coupling. The plasma frequency is Drude's, unscreened. All electrons are taken to have one mean free path λ, which isn't calculated. Correlations that make electrons heavier are left out."], "values": {"plasma_frequency_eV": 1.38, "rms_fermi_velocity_1e5_m_per_s": 3.11, "resistivity_times_mean_free_path_1e-16_ohm_m2": 117}, "structure": {"cell": {"a": 4.292}, "sites": [["Ba", "1a", 0, 0, 0], ["Pb", "1b", 0.5, 0.5, 0.5], ["O", "3c", 0, 0.5, 0.5]], "relaxed_in": "r²SCAN", "starting_structure": "a calculated one from the Materials Project"}, "ground_state": {"method": "r²SCAN", "program": "dft", "energy_above_hull_meV_per_atom": 19, "magnetic_order": "none"}, "notes_on_the_results": {"notes": ["On their own k-mesh, these sums have 0.12 states per eV and atom at the Fermi level.", "The remaining notes are on the crystal's structure and ground state.", "The crystal lies 19 meV per atom above another structure of this formula, a measured one (COD 1528128) in space group Imma."]}, "run_times": {"this_property": ["r²SCAN single point with band energies, 3 runs (5 atoms, 9×9×9 k-mesh): from 12 s (bands at 56 k-points) to 26 s (bands at 320 k-points) on 4 vCPUs (AMD EPYC), summing to 52 s.", "BoltzTraP2, band interpolation and Boltzmann transport, 2 runs (5 atoms, 6 bands): 9 s (56 irreducible k-points) and 9 s (110 irreducible k-points) on 4 vCPUs (Intel Xeon).", "Together these used 4.7 vCPU-minutes."]}}